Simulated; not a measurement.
{"series": "CoH(PF3)2*, on the clean faces of conductors", "what_changes": "the face", "about": "These values are gathered from the members' own records, and the series may have further members that aren't given here. A pair of members is compared in the methods that have both. The methods disagree on it if two put it in opposite orders, each by more than any stated margin, and it's otherwise too close to tell if one is within that margin. Signs are counted likewise. A percentage is null where the mean size is within the margin. Agreement between methods doesn't show that they're right.", "quantities": [{"quantity": "the energy of Co(solid) + 6 HF(g) + 2 PH3(g) → CoH(PF3)2* + 5.5 H2(g), in eV", "methods_and_checks": ["Plane-wave PAW DFT. rev-vdW-DF2 made the structures and vibrations, from starts that learned potentials proposed, and r²SCAN+rVV10, optB88-vdW and RPBE are single points on those structures. optB88-vdW is close kin to rev-vdW-DF2, so their agreement shows little, and RPBE has no dispersion, so it binds large fragments too weakly. A star marks what is adsorbed. Each fragment is alone in its cell on a clean face, where a film that grows is crowded and rough. Energies are electronic, with no zero-point energy unless they say so. Against 9 binding energies of H, O and small molecules on Ru, Rh and Ir, derived from measurements, the mean absolute error was 0.33 eV (29% of the mean size) in rev-vdW-DF2, 0.49 (43%) in r²SCAN+rVV10, 0.33 (29%) in optB88-vdW and 0.29 (25%) in RPBE. In rev-vdW-DF2, all of them were too strong. RPBE's error is mostly that of NH₃ and two alkanes, which it binds too weakly or not at all. In rev-vdW-DF2, 7 differences between them of over 0.2 eV (0.61 on average) were 25% off, and 100% had the right sign. So rev-vdW-DF2 missed our pass mark (0.2 eV and 25%, with differences under 50% off and 85% right in sign). Trends between faces are barely tested. No measured case had a halogen, a precursor or a large ligand, or was on Mo or a compound. In all 26 whole reactions that were checked against tabulated enthalpies (of metal halides, carbonyls and RuO₄), all four methods put the way from the gaseous precursor to the film too far uphill, by a mean 1.6 to 1.9 eV a molecule (47% to 57% of the mean size). Their spread doesn't show this error, and how it's shared among the steps is unknown."], "members": [{"member": "Co(0001)", "note": "In DFT 1 of its 5 starts didn't stay whole, and the lowest of those became CoH(PF3)* + PF3*, so this minimum may be a high and short-lived one, whose energy is no guide to how strongly the face binds it.", "rev-vdW-DF2": -4.74, "r²SCAN+rVV10": -5.2, "optB88-vdW": -5.07, "RPBE": -2.73}, {"member": "CoAl(110)", "note": "In DFT 1 of its 5 starts didn't stay whole, and the lowest of those became CoH(PF2)(PF3)* + F*, so this minimum may be a high and short-lived one, whose energy is no guide to how strongly the face binds it.", "rev-vdW-DF2": -5.14, "r²SCAN+rVV10": -5.48, "optB88-vdW": -5.42, "RPBE": -3.26}, {"member": "CoSi(100)", "rev-vdW-DF2": -5.79, "r²SCAN+rVV10": -6.31, "optB88-vdW": -6.05, "RPBE": -3.67}, {"member": "CoSi₂(110)", "rev-vdW-DF2": -5.41, "r²SCAN+rVV10": -5.97, "optB88-vdW": -5.67, "RPBE": -3.56}, {"member": "CoSi₂(111)", "rev-vdW-DF2": -5.33, "r²SCAN+rVV10": -5.95, "optB88-vdW": -5.48, "RPBE": -3.4}], "agreement": {"margin": 0.05, "all methods but RPBE": {"on_each_member's_sign": {"agree": 5, "disagree": 0}, "on_each_pair's_order": {"agree": 9, "disagree": 0, "too_close_to_tell": 1}}, "all methods": {"on_each_member's_sign": {"agree": 5, "disagree": 0}, "on_each_pair's_order": {"agree": 9, "disagree": 0, "too_close_to_tell": 1}}, "r²SCAN+rVV10 against rev-vdW-DF2": {"on_each_member's_sign": {"agree": 5, "disagree": 0}, "on_each_pair's_order": {"agree": 9, "disagree": 0, "too_close_to_tell": 1}, "mean_difference": -0.5, "mean_absolute_difference_as_percent_of_the_mean_size": 9.5, "mean_absolute_difference_in_changes_between_members_as_percent_of_their_mean_size": 27.8}, "optB88-vdW against rev-vdW-DF2": {"on_each_member's_sign": {"agree": 5, "disagree": 0}, "on_each_pair's_order": {"agree": 10, "disagree": 0}, "mean_difference": -0.256, "mean_absolute_difference_as_percent_of_the_mean_size": 4.8, "mean_absolute_difference_in_changes_between_members_as_percent_of_their_mean_size": 16.0}, "RPBE against rev-vdW-DF2": {"on_each_member's_sign": {"agree": 5, "disagree": 0}, "on_each_pair's_order": {"agree": 10, "disagree": 0}, "mean_difference": 1.96, "mean_absolute_difference_as_percent_of_the_mean_size": 37.1, "mean_absolute_difference_in_changes_between_members_as_percent_of_their_mean_size": 28.3}}}]}